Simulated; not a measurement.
{"formula": "SnSb4O12", "space_group": "I4/mmm", "property": "dielectric response", "method": {"name": "r²SCAN perturbation theory, at 0 K", "program": "dft", "known_error": "In our tests against measurements, in r²SCAN, electronic permittivities of main-group and closed-shell compounds were typically 4% too high (65 crystals), and static ones under 20 were 4% off (85, mostly measured at room temperature)."}, "notes": ["The indices and the reflectance, at normal incidence, hold well below the gap and above the vibrations, and the polarisability is by Clausius and Mossotti's relation. A single permittivity is a mean over directions, and the single index and the reflectance follow from the mean electronic permittivity. The principal indices are listed lowest first, and the birefringence is their spread.", "Tensors have x along a and y in the plane of a and b, and a Born tensor is that of the atom at its site's listed position, with a row for each direction of the field. An element's sites are numbered in the structure's order.", "The listed frequencies are harmonic, at Γ and transverse, with each degenerate set given once. Stability away from Γ wasn't calculated.", "The values leave out spin–orbit coupling.", "The remaining notes are on the crystal's structure and ground state.", "The gap of an oxide of Zn, Cd, In or tetravalent Sn in r²SCAN is often half the real one."], "caution": "Some of these results are doubtful; see the notes after them.", "values": {"static_permittivity": 11.9, "electronic_permittivity": 4.15, "ionic_permittivity": 7.79, "refractive_index": 2.04, "principal_refractive_indices": [2.007, 2.007, 2.097], "birefringence": 0.09, "reflectance_below_the_gap": 0.117, "electronic_polarisability_Å3_per_formula_unit": 26.5, "static_permittivity_tensor": [[12.4, 0, 0], [0, 12.4, 0], [0, 0, 11.0]], "electronic_permittivity_tensor": [[4.03, 0, 0], [0, 4.03, 0], [0, 0, 4.4]], "born_charges_e": [{"site": "Sn", "mean": 4.32, "tensor": [[4.01, 0, 0], [0, 4.01, 0], [0, 0, 4.94]]}, {"site": "Sb", "mean": 5.05, "tensor": [[4.94, 0.82, 1.26], [0.82, 4.94, 1.26], [-0.12, -0.12, 5.28]]}, {"site": "O1", "mean": -1.9, "tensor": [[-1.27, -0.19, 0], [-0.19, -1.27, 0], [0, 0, -3.15]]}, {"site": "O2", "mean": -2.12, "tensor": [[-3.12, 0, 0], [0, -1.55, -0.5], [0, -0.45, -1.68]]}], "infrared_active_frequencies_cm-1": [127, 131, 225, 241, 294, 311, 341, 356, 438, 439, 487, 725, 800], "permittivity_that_each_adds": [0.15, 0.96, 0.23, 1.22, 1.53, 0.91, 0.61, 0.79, 0.25, 0.18, 0.15, 0.54, 0.28], "other_optical_frequencies_cm-1": [80, 103, 115, 118, 187, 199, 236, 284, 287, 337, 339, 364, 380, 452, 456, 550, 602, 622, 627, 751, 792, 822, 838], "highest_polar_longitudinal_frequency_cm-1": 892}, "structure": {"cell": {"a": 7.697, "c": 7.314}, "sites": [["Sn", "2a", 0, 0, 0], ["Sb", "8f", 0.25, 0.25, 0.25], ["O", "8h", 0.3061, 0.3061, 0], ["O", "16n", 0, 0.2349, 0.1779]], "relaxed_in": "r²SCAN", "starting_structure": "a calculated one from the Alexandria database"}, "ground_state": {"method": "r²SCAN", "program": "dft", "energy_above_hull_meV_per_atom": 96, "magnetic_order": "none"}, "notes_on_the_results": {"notes": ["The k-mesh may be coarse for the vibrations. It wasn't refined further, since a small error in their forces would change the static permittivity by under 4%.", "Of the 7.79 that the ions add to the mean permittivity, 1.53 comes from the vibration at 294 cm⁻¹ (kinetic energy 62% O and 36% Sb), 1.22 from that at 241 cm⁻¹ (60% Sb and 40% O) and 0.96 from that at 131 cm⁻¹ (65% Sn and 29% Sb). The lowest vibration that adds 0.1 or more is at 127 cm⁻¹ (62% Sn and 36% Sb), and adds 0.15. The polar vibrations' mean frequency, weighted by what each adds and taken over inverse squares, is 241 cm⁻¹.", "The lowest optical vibration's kinetic energy is 100% O, and the highest one's 100% O.", "The structure's symmetry forbids piezoelectricity."]}, "run_times": {"this_property": ["r²SCAN DFPT Γ-point phonons, permittivity and Born charges with their ground state (17 atoms, 4×4×4 k-mesh, further k-points of its own for the field's response): 68 s on 16 vCPUs (Intel Xeon)."]}}